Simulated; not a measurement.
{"formula": "Cs2SnAs2S6", "space_group": "P-3m1", "property": "orbital make-up of the electronic states", "method": {"name": "r²SCAN+rVV10, with Löwdin's projections of the states", "program": "our DFT code", "known_error": "In our tests on 61 crystals, our DFT code and VASP agreed within 0.05 eV on a centre and 1 point on a share nine times in ten, but another choice of orbitals often changes a share by 10 to 60% of itself, and typically moves a centre by 0.1 eV, or by 0.3 for an early metal's d and 0.7 for a metal's p."}, "notes": ["Our DFT code projects the states on free atoms' orbitals, made orthogonal by Löwdin's method, and our own script averages over energy, so counts and shares are approximate.", "A shell's centre is the mean energy of the middle 80% of its filled states, over all its element's atoms, and its marks are the means around their 10% and 90% points. Its count includes its share of the bonds, so a formally empty shell has one too.", "Energies are from the valence-band top, and states are counted down to −17 eV. A shell may have gaps between its marks, so its centre is a mean and needn't be a level. Weight in a distant band can pull a mark far out, and the centre too.", "The shares of the highest filled and the lowest empty state are means over any states that are degenerate with them. Those within 0.3 eV can differ, since a flatter band nearby can outweigh that state.", "The rest of the states lies in shells that aren't named, such as most elements' outer s, or in no orbital, as between the atoms. Most metals' empty p shells aren't projected on, so their neighbours' counts and shares take in part of that weight.", "The empty d shell of Cs isn't projected on, so the other atoms' shares take in part of that weight.", "These states are calculated without spin–orbit coupling, which would split Cs 5p and Sn 5p."], "caution": "The crystal's structure or ground state is in some doubt; see the notes after the results.", "structure": {"cell": {"a": 6.781, "c": 7.789}, "sites": [["Cs", "2d", "1/3", "2/3", 0.3915], ["Sn", "1a", 0, 0, 0], ["As", "2d", "1/3", "2/3", 0.9299], ["S", "6i", 0.1676, 0.8324, 0.7856]], "relaxed_in": "r²SCAN+rVV10", "starting_structure": "a calculated one, made by putting other elements into a structure from the Materials Project or the Crystallography Open Database and relaxing it with the learned potential PET-OMat"}, "values": {"filled_shells": {"Cs 5p": {"electrons_per_atom": 6.0, "centre_eV": -7.89, "lower_mark_eV": -8.2, "upper_mark_eV": -7.5}, "Sn 5s": {"electrons_per_atom": 1.2, "centre_eV": -8.14, "lower_mark_eV": -13.5, "upper_mark_eV": -4.8}, "Sn 5p": {"electrons_per_atom": 2.0, "centre_eV": null, "lower_mark_eV": null, "upper_mark_eV": -2.3}, "As 4s": {"electrons_per_atom": 1.7, "centre_eV": -10.73, "lower_mark_eV": -14.8, "upper_mark_eV": -3.2}, "As 4p": {"electrons_per_atom": 2.8, "centre_eV": null, "lower_mark_eV": null, "upper_mark_eV": -1.3}, "S 3p": {"electrons_per_atom": 4.7, "centre_eV": -2.36, "lower_mark_eV": -5.8, "upper_mark_eV": -0.8}}, "shares_within_0.3_eV_of_the_valence_band_top_percent": {"S 3p": 99, "the rest": 1}, "shares_within_0.3_eV_of_the_conduction_band_bottom_percent": {"S 3p": 45, "Sn 5s": 23, "As 4s": 8, "As 4p": 6, "the rest": 18}, "shares_of_the_highest_filled_state_percent": {"S 3p": 100}, "shares_of_the_lowest_empty_state_percent": {"S 3p": 39, "Sn 5s": 24, "As 4p": 8, "As 4s": 6, "the rest": 23}}, "ground_state": {"method": "r²SCAN+rVV10", "program": "our DFT code", "energy_above_hull_meV_per_atom": 0, "magnetic_order": "none"}, "notes_on_the_results": {"notes": ["Part of Sn 5p lies far down, among the s bands, which pull its lower mark down to −13.2 eV, and can pull its centre too, which comes out at −6.19 eV, so neither is given as a value.", "Part of As 4p lies far down, among the s bands, which pull its lower mark down to −12.3 eV, and can pull its centre too, which comes out at −4.60 eV, so neither is given as a value.", "The highest energy at which Cs 5p holds most of the states is −7.62 eV, and the next band begins 0.65 eV above that.", "The remaining notes are on the crystal's structure and ground state.", "The crystal's relaxation began in space group P-3 with 11 atoms in the primitive cell, and ended within 0.03 Å of the higher symmetry of space group P-3m1.", "At its size, the gap in r²SCAN+rVV10 is typically 20 to 40% too narrow, by our tests, and can be under half the real one."]}, "run_times": {"this_property": ["Our DFT code, r²SCAN+rVV10 single point with density of states (11 atoms, 100 k-points, 700-point k-mesh for the density of states): 15 s on 16 vCPUs (AMD EPYC)."]}}